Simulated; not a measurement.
{"formula": "Rb3KNa2Br6", "space_group": "C2/m", "property": "refractive index and optical absorption", "method": {"name": "r²SCAN+rVV10 by independent particles, moved to HSE06's gap, without excitons, local fields, phonons or spin–orbit coupling", "program": "dft", "known_error": "In our tests on 54 crystals with direct gaps over 1.2 eV, it missed the refractive index measured below the gap by 3% on average, while Abbe numbers were about a quarter too high, and absorption near the edge was often only half the measured."}, "notes": ["The onsets rest on HSE06's gap, which is too narrow in such halides, and leave out excitons, which lower a real edge and so take back part of that error. In our tests on five, that gap lay from 1.5 eV under the measured edge of absorption to 0.3 above it.", "The remaining notes are on the crystal's structure and ground state.", "The gap of a halide in r²SCAN+rVV10 is typically 25 to 35% too narrow, by our tests."], "caution": "Some of these results are doubtful; see the notes after them.", "structure": {"cell": {"a": 20.044, "b": 4.558, "c": 9.247, "beta": 104.35}, "sites": [["Rb", "2a", 0, 0, 0], ["Rb", "4i", 0.3362, 0, 0.6681], ["K", "2c", 0, 0, 0.5], ["Na", "4i", 0.3297, 0, 0.1608], ["Br", "4i", 0.1658, 0, 0.6098], ["Br", "4i", 0.1747, 0, 0.0638], ["Br", "4i", 0.4876, 0, 0.2517]], "relaxed_in": "r²SCAN+rVV10", "starting_structure": "a calculated one from the Alexandria database"}, "values": {"refractive_index_at_long_wavelengths": 1.64, "electronic_permittivity": 2.67, "refractive_index_at_589_nm": 1.66, "birefringence_at_long_wavelengths": 0.004, "birefringence_at_589_nm": 0.005, "abbe_number": 37, "onset_of_direct_absorption_at_1_per_μm_eV": 5.41, "onset_above_band_gap_eV": 0.02, "onset_of_direct_absorption_at_10_per_μm_eV": 6.18, "direct_absorption_at_589_nm_per_μm": 0, "efficiency_of_an_ideal_solar_cell_0.5_μm_thick_by_direct_absorption_percent": 0.0}, "ground_state": {"method": "r²SCAN+rVV10", "program": "dft", "energy_above_hull_meV_per_atom": 28, "magnetic_order": "none"}, "notes_on_the_results": {"notes": ["Every transition is moved up by 0.62 eV, which makes the least direct gap 5.39 eV, as in HSE06. That is also its band gap.", "The transition across r²SCAN+rVV10's least direct gap, at Γ, is allowed: its Kane energy 2|p|²/m is 7.59 eV, as a mean over polarisations. That is summed over the 3 transitions within about 0.03 eV of the lowest.", "The polarisations' onsets lie close together: their spread, from where one reaches 1 per μm to where all do, is 0.03 eV.", "Up to 12 eV, the mean ε₂, smoothed by 0.1 eV, has peaks of 4.1 at 8.0 eV and 4.1 at 10.5 eV.", "Spin–orbit coupling, which is left out, narrows the least direct gap by 0.17 eV, and may move the onsets by as much."]}, "run_times": {"this_property": ["HSE06 single point with band energies (12 atoms, 15 k-points, bands at 5 k-points): 15 s on 16 vCPUs (Intel Xeon).", "r²SCAN+rVV10 single point with independent-particle optics (12 atoms, 36 k-points, 119 bands, k·p interpolation between the k-points): 79 s on 4 vCPUs (Intel Xeon).", "r²SCAN+rVV10 single point with independent-particle optics (12 atoms, 36 k-points, 1 k-point for the optics, 38 empty bands): 51 s on 4 vCPUs (Intel Xeon).", "Together these used 13 vCPU-minutes."]}}